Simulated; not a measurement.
{"material": "amorphous Si₇₆N₂₄ at 2.488 g/cm³", "family": "covalent amorphous films", "design": {"base": "Si", "second": "N", "second_percent": 24, "third": null, "third_percent": 0, "fourth": null, "fourth_percent": 0, "packing": 98}, "nominal_atomic_percent": {"N": 24.0, "Si": 76.0}, "method": "One cell of this glass, which learned potentials quenched from the melt and DFT then relaxed. One cell's values scatter about the glass's. Springs hindered gas molecules from forming while it was hot, and where there is Si they also hinder any O from bonding to C or H. The density is an input. So fast a quench leaves far more dangling bonds than a real film has, and the composition may really crystallise or unmix. VASP then calculated the cells in r²SCAN+rVV10 at one k-point, without spin. A learned potential proposes how the ions follow a strain or a field, and directions in which it slides are pinned. That can leave one cell's modulus a fifth too high. The moduli are Voigt's averages, an upper bound. Neighbours are counted within 0.4 Å of the sum of their covalent radii but not across four-membered rings, and their means are over the atoms other than hydrogen. The mean bond length averages each kind of bond's median, and leaves out bonds to hydrogen. The formation energy is from the elements' crystals and molecules, with no correction. The electrons' responses are plain r²SCAN's. The spectrum is of independent electrons on a finer mesh, with the empty bands raised by HSE06's shift. The index is at 633 nm, from ε∞ in a finite field, with that spectrum's dispersion.", "check_against_measurements": {"summary": "Against measurements on deposited films, at their measured densities, this method's mean error, and its root-mean-square error in a change, were: Young's modulus 15% high and 31% (9 cases, and 4 with no value); index 31% high and 76% (10 cases, and 7 with no value); dielectric constant κ 4% low and 23% (13 cases, and 1 with no value). Over amorphous materials of all sorts, they were 1% high and 2% for 50 bond lengths, and 1% high and 13% for 53 coordination numbers. The index did no better than predicting no change. No formation energy or thermal conductivity was compared.", "properties": {"Young's modulus": {"bar": "missed, with an error in a change of 31%, against a bar of 22% and 143% for predicting no change", "least_change_taken_as_resolved": "37%"}, "dielectric constant κ": {"bar": "missed, with an error in a change of 23%, against a bar of 15% and 40% for predicting no change", "least_change_taken_as_resolved": "27%"}, "mean bond length": {"bar": "missed, with an error in a change of 2.7% among films, against a bar of 2% and 22% for predicting no change", "least_change_taken_as_resolved": "4%"}, "mean coordination number": {"bar": "missed, with an error in a change of 13% (15% among films), against a bar of 10% and 69% for predicting no change", "least_change_taken_as_resolved": "17%"}}, "failed": {"refractive index": "an error in a change of 76%, against a bar of 3.5% and 18% for predicting no change"}}, "atoms_in_the_cell": {"N": 24, "Si": 76}, "density_g_per_cm3": 2.488, "youngs_modulus_gpa": 142.277, "mean_coordination": 3.78, "mean_bond_length_angstrom": 2.129, "formation_energy_ev_per_atom": -0.214, "pressure_gpa": 0.378, "static_dielectric_constant": 15.831, "refractive_index": 3.585, "bulk_modulus_gpa": 92.634, "shear_modulus_gpa": 57.185, "electronic_dielectric_constant": 12.654, "hse06_gap_between_levels_at_gamma_ev": 0.648, "failures": [], "structure_from_the_learned_potential": {"cubic_cell_side_angstrom": 11.814, "positions_angstrom": {"N": [[4.142, 1.567, 9.273], [0.796, 11.436, 6.032], [8.571, 2.866, 5.367], [10.161, 2.485, 3.291], [11.167, 9.657, 2.039], [11.3, 2.179, 5.799], [2.835, 1.476, 5.231], [11.343, 7.024, 0.32], [8.026, 0.841, 3.515], [10.619, 11.671, 4.163], [11.416, 9.262, 7.345], [5.098, 3.27, 1.289], [10.042, 0.396, 1.468], [1.501, 8.001, 1.309], [5.077, 5.558, 2.816], [6.236, 3.133, 3.739], [10.026, 11.796, 7.036], [11.781, 9.176, 4.692], [3.64, 3.489, 7.437], [3.84, 3.94, 4.731], [10.212, 4.847, 1.773], [11.131, 7.091, 3.094], [10.454, 4.859, 4.7], [1.667, 1.652, 7.703]], "Si": [[11.801, 1.563, 10.654], [5.266, 0.514, 8.465], [3.947, 2.675, 5.918], [10.128, 5.817, 0.291], [11.645, 8.009, 1.723], [7.12, 9.867, 10.284], [3.223, 11.021, 11.648], [11.109, 0.435, 5.739], [5.86, 1.347, 6.309], [7.103, 11.16, 3.405], [2.859, 1.72, 3.44], [9.674, 6.346, 8.127], [6.423, 7.855, 6.985], [3.142, 11.596, 2.15], [7.791, 2.066, 11.086], [7.419, 0.269, 9.524], [0.134, 7.471, 4.56], [0.387, 2.773, 7.216], [3.539, 10.745, 8.033], [9.932, 4.752, 9.917], [2.384, 6.906, 4.246], [10.88, 3.271, 1.947], [10.564, 10.691, 0.792], [2.863, 2.526, 8.645], [4.826, 8.157, 1.082], [3.569, 5.238, 7.393], [5.705, 1.942, 0.327], [6.182, 10.858, 5.486], [8.317, 7.2, 0.655], [4.811, 6.457, 11.301], [11.385, 8.023, 8.598], [1.383, 3.462, 2.6], [4.309, 8.531, 7.692], [1.24, 6.82, 0.045], [9.15, 1.09, 8.105], [2.21, 4.629, 4.525], [8.051, 7.09, 2.997], [2.191, 0.458, 6.535], [5.514, 11.803, 1.82], [9.853, 10.115, 7.524], [5.377, 4.596, 4.235], [1.239, 4.896, 6.666], [1.638, 7.764, 9.741], [2.845, 8.53, 5.855], [0.741, 9.715, 6.126], [2.856, 8.138, 2.328], [7.496, 4.743, 7.767], [5.077, 2.3, 2.723], [4.974, 8.996, 4.599], [10.678, 9.994, 3.685], [7.868, 2.636, 6.952], [4.502, 4.892, 1.248], [3.646, 6.768, 9.201], [5.738, 7.182, 2.991], [5.782, 5.671, 6.375], [11.004, 5.919, 6.065], [10.174, 3.156, 4.856], [3.067, 9.915, 3.73], [5.363, 10.171, 0.044], [7.358, 2.086, 4.488], [7.65, 4.221, 10.036], [11.759, 11.03, 10.555], [2.024, 10.113, 9.912], [8.831, 9.376, 11.715], [10.08, 9.538, 9.772], [10.041, 5.764, 3.24], [7.616, 7.696, 9.0], [10.704, 2.688, 8.997], [7.005, 6.31, 10.792], [8.469, 9.239, 3.819], [7.97, 9.42, 6.14], [9.704, 0.858, 3.092], [1.996, 2.923, 10.864], [3.774, 1.373, 10.96], [10.043, 1.783, 0.35], [2.191, 4.64, 0.716]]}}, "structure_relaxed_by_dft": {"cubic_cell_side_angstrom": 11.814, "positions_angstrom": {"N": [[4.211, 1.629, 9.237], [0.778, 11.42, 6.075], [8.577, 2.847, 5.385], [10.163, 2.479, 3.312], [11.176, 9.637, 2.068], [11.301, 2.17, 5.813], [2.792, 1.479, 5.178], [11.345, 6.992, 0.334], [8.04, 0.824, 3.497], [10.633, 11.658, 4.172], [11.443, 9.26, 7.388], [5.091, 3.28, 1.296], [10.102, 0.4, 1.472], [1.496, 7.953, 1.358], [5.086, 5.582, 2.811], [6.246, 3.119, 3.732], [10.012, 11.78, 7.041], [11.734, 9.142, 4.754], [3.629, 3.494, 7.369], [3.857, 3.918, 4.662], [10.154, 4.839, 1.789], [11.101, 7.073, 3.108], [10.411, 4.869, 4.711], [1.705, 1.638, 7.686]], "Si": [[0.016, 1.574, 10.641], [5.297, 0.533, 8.437], [3.928, 2.654, 5.861], [10.117, 5.794, 0.294], [11.636, 7.983, 1.744], [7.154, 9.852, 10.253], [3.257, 11.062, 11.554], [11.109, 0.425, 5.75], [5.837, 1.305, 6.26], [7.091, 11.16, 3.367], [2.822, 1.657, 3.37], [9.781, 6.39, 8.203], [6.45, 7.841, 7.025], [3.241, 11.549, 2.045], [7.842, 2.052, 11.13], [7.435, 0.271, 9.515], [0.116, 7.443, 4.575], [0.411, 2.758, 7.213], [3.573, 10.735, 8.0], [9.921, 4.733, 9.918], [2.402, 6.951, 4.263], [10.877, 3.288, 1.977], [10.612, 10.683, 0.811], [2.898, 2.539, 8.61], [4.784, 8.221, 1.1], [3.536, 5.255, 7.365], [5.743, 1.97, 0.334], [6.089, 10.838, 5.413], [8.338, 7.229, 0.636], [4.816, 6.484, 11.334], [11.431, 8.028, 8.662], [1.378, 3.482, 2.595], [4.353, 8.477, 7.806], [1.247, 6.808, 0.069], [9.16, 1.084, 8.104], [2.239, 4.673, 4.487], [8.01, 7.145, 2.977], [2.193, 0.443, 6.493], [5.565, 11.781, 1.733], [9.862, 10.081, 7.514], [5.395, 4.613, 4.223], [1.24, 4.871, 6.622], [1.668, 7.767, 9.778], [2.857, 8.422, 6.034], [0.775, 9.692, 6.15], [2.82, 8.306, 2.38], [7.331, 4.645, 7.773], [5.034, 2.314, 2.73], [4.699, 9.041, 4.617], [10.674, 9.969, 3.717], [7.836, 2.599, 6.942], [4.499, 4.915, 1.25], [3.661, 6.735, 9.253], [5.683, 7.25, 3.008], [5.732, 5.695, 6.363], [10.979, 5.917, 6.082], [10.18, 3.154, 4.873], [2.816, 10.114, 3.774], [5.373, 10.17, 11.782], [7.398, 2.091, 4.452], [7.639, 4.186, 10.045], [0.005, 11.047, 10.557], [2.05, 10.112, 9.869], [8.854, 9.392, 11.714], [10.129, 9.591, 9.793], [9.967, 5.778, 3.247], [7.688, 7.606, 8.981], [10.708, 2.694, 8.992], [7.009, 6.295, 10.816], [8.462, 9.26, 3.838], [7.922, 9.451, 6.139], [9.726, 0.847, 3.099], [2.034, 2.912, 10.843], [3.832, 1.389, 10.924], [10.095, 1.792, 0.363], [2.199, 4.633, 0.696]]}}, "run_times": ["melt and quenches on learned NEPs in LAMMPS, and an anneal on PET-MAD-S 1.6, 6 runs (100 atoms): 3,319 to 3,572 s each on 4 vCPUs (AMD EPYC).", "r²SCAN+rVV10 relaxation in VASP, 6 runs (100 atoms): 336 to 783 s each on 16 vCPUs (AMD EPYC).", "r²SCAN response to a field in VASP, 3 runs (100 atoms): 1,902 to 2,656 s each on 16 vCPUs (AMD EPYC).", "r²SCAN+rVV10 force constants in VASP, 3 runs (100 atoms): 447 to 1,219 s each on 16 vCPUs (AMD EPYC, Intel Xeon).", "r²SCAN+rVV10 elastic constants in VASP, 6 runs (100 atoms): 656 to 1,565 s each on 16 vCPUs (AMD EPYC, Intel Xeon).", "HSE06 levels in VASP, 4 runs (100 atoms): 125 to 144 s each on 16 vCPUs (AMD EPYC).", "r²SCAN optical spectrum in VASP, 4 runs (100 atoms): 638 to 807 s each on 16 vCPUs (AMD EPYC, Intel Xeon).", "r²SCAN response to a field in VASP, with no result: 138 s on 16 vCPUs (AMD EPYC)."]}